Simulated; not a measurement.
{"fragment": "O", "formula": "O", "covered_by": "(Cp)*, 3 in the cell, or 1.9 a nm²", "abbreviations": {"Cp": "cyclopentadienyl, C5H5"}, "face": "Rh(111)", "about": "Part of a network of reactions for the thermal atomic layer deposition of Rh on itself. The slab was cut from the crystal at rev-vdW-DF2's lattice (a = 3.811 Å), and is 6.6 Å thick, with its lowest 50% of atoms held. In rev-vdW-DF2's tests of this slab with Cl, CO and an adatom, a finer k-mesh than the energies' moved an energy of adsorption by up to 0.01 eV (0.6%), a wider cell (where the site was the same) by 0.04 eV (2.1%), and more held layers by 0.06 eV (3.0%), where the percentages are of those energies' mean size. The clean slab has no moment in rev-vdW-DF2, but r²SCAN+rVV10 has a magnetic state that is 3 meV an atom lower, which isn't used.", "method": "Plane-wave PAW DFT in our DFT code. rev-vdW-DF2 made the structures and vibrations, from starts that learned potentials proposed, and r²SCAN+rVV10, optB88-vdW and RPBE are single points on those structures. optB88-vdW is close kin to rev-vdW-DF2, so their agreement shows little. RPBE has no dispersion, so it binds large fragments too weakly, to the slab and to each other. A star marks what is adsorbed. Energies are electronic, with no zero-point energy unless they say so. PET-MAD ran with D3 dispersion. The slab is Rh100, with its lowest 50 atoms held, in a cell of 1.57 nm² by 22.5 Å, with a dipole correction. Its k-mesh is 2×2 shifted for structures and 3×3 for energies, which are extrapolated from a Gaussian smearing of 0.2 eV. Each energy had a search for lower electronic states. rev-vdW-DF2's also tested for a magnet, and the other methods have spin only where it found one. In a bond or a structure the slab's atoms are marked (s) and the layer's (l), and z is from the slab's highest atom under the layer alone. Atoms count as bonded within 1.22 times the sum of their covalent radii plus 0.1 Å, and hollows of different stacking aren't told apart. Wavenumbers are with the slab held still, so by the reduced mass the stretch of a bond to one of its atoms is too low, by up to about half where that atom is much the lighter. The layer is held still too, so the stretch of a heavy atom's bond to one of its light atoms can be several times too low. The layer's copies are spectators, and whatever the equation names is added to them. Every structure has that same count, which stay whole on the slab but are arranged anew, and its energy is taken against the layer alone, as its own search arranged it, which needn't be the lowest way. What is added can squeeze the spectators into the rest of a small cell, which can cost more than on a wide face at this coverage. Only a metal atom that is added, bare or in a complex, may bond to spectators, and not if one of its ligands is their like. Any other bond to one counts as another species, and so as another step. Whether such a layer would form, or last at a process's temperature, isn't tested here.", "the_layer_alone_in_rev-vdW-DF2": {"copies_by_their_bonds": {"C to 1 Rh (×5)": 3}}, "known_errors": ["Against 9 binding energies of H, O and small molecules on Ru, Rh and Ir, derived from measurements, the mean absolute error was 0.33 eV (29% of the mean size) in rev-vdW-DF2, 0.49 (43%) in r²SCAN+rVV10, 0.33 (29%) in optB88-vdW and 0.29 (25%) in RPBE. In rev-vdW-DF2, all of them were too strong. RPBE's error is mostly that of NH₃ and two alkanes, which it binds too weakly or not at all. In rev-vdW-DF2, 7 differences between them of over 0.2 eV (0.61 on average) were 25% off, and 100% had the right sign. So rev-vdW-DF2 missed our pass mark (0.2 eV and 25%, with differences under 50% off and 85% right in sign). Trends between faces are barely tested. No measured case had a halogen, a precursor or a large ligand, or was on Mo or a compound.", "That check is of clean faces. Among spectators only two values were checked, water's binding among O on Ru and CO's barrier to burning among O on Rh (with 0.44 of a layer, against the measured 0.5), and the mean absolute error was 0.18 eV (20% of the mean size) in rev-vdW-DF2, 0.33 (37%) in r²SCAN+rVV10, 0.18 (21%) in optB88-vdW and 0.27 (30%) in RPBE. These are too few for a pass.", "A lower arrangement may exist. A fragment that is no step's reactant has seldom had such a start.", "Of 161 random states and tops on covered faces, a search twice as long from another seed found one lower by over 0.1 eV for 29 (18%), by 1.12 eV at most, and only a higher one for 25. It found one for 1 of the 2 that had none.", "In 14 random cases with no spin in the narrower cells, VASP's r²SCAN+rVV10 gave the saddles' heights over their two ends within 0.008 eV of this program's on average (1.0% of their mean size), and 0.04 eV at worst."], "search": "The learned potential PET-MAD relaxed 56 starts, and then 32 changes to the lowest. Another learned potential relaxed the lowest again. DFT relaxed 4 of the proposed structures.", "reaction": "H2O(g) → O* + H2(g)", "its_energy_eV": {"covered": {"rev-vdW-DF2": 0.19, "r²SCAN+rVV10": 0.15, "optB88-vdW": 0.13, "RPBE": 0.67, "range": "0.54 eV, 189% of their mean size (0.06 eV without RPBE)", "signs": "agree"}, "clean": {"rev-vdW-DF2": 0.21, "r²SCAN+rVV10": 0.17, "optB88-vdW": 0.16, "RPBE": 0.61}}, "rise_from_the_clean_face_eV": {"rev-vdW-DF2": -0.02, "r²SCAN+rVV10": -0.01, "optB88-vdW": -0.03, "RPBE": 0.06, "range": "0.09 eV, of values near zero (0.02 eV without RPBE)", "signs": "too near zero to tell"}, "in_rev-vdW-DF2": {"bonded": "O to 3 Rh", "bonded_on_the_clean_face": "O to 3 Rh", "bonds_to_the_slab_Å": {"O1–Rh(s)": [2.01, 2.01, 2.02]}, "bader_charge_e": -0.79, "work_function_eV": {"the_layer_alone": 4.02, "with_it": 4.09}, "wavenumbers_cm-1": "328 348 478", "to_the_nearest_spectators_Å": ["O1–H(l) 2.34", "O1–C(l) 3.47", "O1–H(l) 3.50"], "structure_Å": "O1 0.00 0.00 1.16; Rh(s) -0.01 -1.56 -0.12; Rh(s) -1.35 0.79 -0.12; Rh(s) 1.35 0.74 -0.14; H(l) -1.93 -0.48 2.38; C(l) 1.83 2.83 2.01; H(l) 0.25 -3.25 2.43"}, "notes": ["Some of the clean face's values are from a cell of another width."], "run_times": ["a search for a fragment's layers with the learned potential PET-MAD (160 atoms): 1,438 s on 16 vCPUs (AMD EPYC).", "anneals by molecular dynamics, and relaxations with a learned potential, and not DFT (130 atoms): 100 s on one shared H100.", "relaxations with a learned potential, and not DFT, 2 runs (130 to 131 atoms): 1 s each on one shared H100.", "rev-vdW-DF2 relaxation of a slab in our DFT code, 8 runs (130 to 131 atoms): 118 to 222 s each on 16 vCPUs (AMD EPYC).", "rev-vdW-DF2 single point on a slab in our DFT code, with a search for lower electronic states, 4 runs (130 to 131 atoms): 82 to 1,236 s each on 16 vCPUs (AMD EPYC, Intel Xeon).", "a search for a fragment's poses with the learned potential PET-MAD (101 atoms): 51 s on 16 vCPUs (AMD EPYC).", "a search for a fragment's poses among spectators with the learned potential PET-MAD (131 atoms): 183 s on 16 vCPUs (Intel Xeon).", "r²SCAN+rVV10 single point on a slab in our DFT code, with a search for lower electronic states, 2 runs (130 to 131 atoms): 442 to 1,306 s each on 16 vCPUs (AMD EPYC, Intel Xeon).", "optB88-vdW single point on a slab in our DFT code, with a search for lower electronic states, 2 runs (130 to 131 atoms): 129 to 140 s each on 16 vCPUs (AMD EPYC).", "RPBE single point on a slab in our DFT code, with a search for lower electronic states, 2 runs (130 to 131 atoms): 112 to 123 s each on 16 vCPUs (AMD EPYC).", "rev-vdW-DF2 force constants of an adsorbate by finite differences in our DFT code (131 atoms): 458 s on 16 vCPUs (Intel Xeon)."]}